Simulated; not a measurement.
{"formula": "NbCo2Ru", "space_group": "P4/mmm", "property": "magnetic ground state among collinear orders", "method": {"name": "r²SCAN", "program": "dft", "known_error": "On metals of V to Ni other than oxides and halides in our tests, it told rightly whether a magnet has a net moment or is an antiferromagnet in 82 of 96, made strong magnets' net moments 14% too large on average, and gave moments to 13 of 22 that have no magnetic order. Its competing phases and elements may have used any of our builds. Put on one zero, their energies agreed within 0.13 meV per atom in nine of ten, but about one magnetic run in fifty ended in another state."}, "notes": ["The moments are spins alone, and a site's is that within a sphere whose radius is about 0.4 of its atom's shortest bond.", "r²SCAN puts the magnetic metals Cr, Fe and Co too low in energy beside many of their compounds, so one that has been made can seem unstable, most of all where that element is among its competing phases.", "Plain r²SCAN's moments in the antiferromagnetic metals that we tested were about right where the measured ones are large, but 1 to 2 μB too high where those are about 2 μB or less. Plain r²SCAN also gives moments, small or large, to many metals that have no magnetic order."], "caution": "Some of these results are doubtful; see the notes after them.", "structure": {"cell": {"a": 3.776, "c": 3.686}, "sites": [["Nb", "1a", 0, 0, 0], ["Co", "2e", 0, 0.5, 0.5], ["Ru", "1c", 0.5, 0.5, 0]], "relaxed_in": "r²SCAN", "starting_structure": "a calculated one from the Alexandria database"}, "values": {"magnetic_order": "antiferromagnetic", "kind_of_order_is_decided_in_this_method": true, "net_moment_μB_per_formula_unit": 0.0, "site_moments_μB": {"Co": [1.48, -1.48]}, "list_of_orders": [{"order": "the ground state's order (spins opposed in all of the Co–Co pairs at 2.67 Å and all at 3.69 Å)", "energy_meV_per_magnetic_atom": -79}, {"order": "spins opposed in all of the Co–Co pairs at 2.67 Å and none at 3.69 Å", "energy_meV_per_magnetic_atom": -53}, {"order": "spins opposed in half of the Co–Co pairs at 2.67 Å and all at 3.69 Å", "energy_meV_per_magnetic_atom": -11.7}, {"order": "parallel spins (0.5 μB on Ru)", "energy_meV_per_magnetic_atom": 0}]}, "ground_state": {"method": "r²SCAN", "program": "dft", "energy_above_hull_meV_per_atom": 61}, "notes_on_the_results": {"notes": ["By their coarse meshes of k-points, the list's energies can be several meV off.", "Spins are opposed in all of the Co–Co pairs at 2.67 Å and in all at 3.69 Å.", "This is the lowest state found from 17 collinear starts. The list's distances and energies, per Co, are from rougher runs with fewer k-points, on one structure close to the final one. With the two compared states relaxed and with the full k-points, this state lies 62 meV per Co below parallel spins. The list leaves out further states, from +26 up."]}}